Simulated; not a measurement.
{"subject": "A step of wet etching: the Si–Si bond of SiH₂(OH)–SiF₃, attacked in water by water, with 3 further water molecules", "context": "The cluster is a free molecule that stands for one site of silicon, with no lattice to hold it. The etchant is met in rinses and every aqueous bath. Clusters and etchants are crossed systematically, so this needn't be a workable etch, and one step's rate isn't a film's etch rate.", "cluster_smiles": "O[SiH2:1][Si:2](F)(F)F", "etchant_smiles": "[OH2:3]", "numbered_atoms": "1 is the centre, 2 leaves it, and 3 or an atom like it attacks. Protons on N, O, S and halogens are free to move, so the names are of the starting forms.", "total_charge": 0, "method": {"search": "A learned potential (OrbMol-v2), with a correction for the solvent that we fitted to DFT, searched at random for the complexes, intermediates and saddles, with protons passing directly or by way of the other molecules. It kept only paths on which the named etchant breaks the named bond, though a water may bind the centre too, and which leave the cluster's other bonds whole. So an attack by another of the molecules, on another bond or on a capping group may be faster. Most of that search ran on a quicker network that we taught to copy the potential, which then refined the lowest. All structures are closed shells, so no path by way of radicals, or of the solid's own electrons and holes, was searched.", "structures_and_vibrations": "B3LYP-D4 in PySCF, in a C-PCM continuum of water with SMD's radii (but at least 2 Å for metals), then converged the lowest candidates, followed each saddle downhill to both its ends by relaxations in short steps, and gave the vibrations, by differences of its forces. Its basis is def2-SVP on H to F, and def2-TZVP on heavier atoms without the main groups' f functions, with diffuse functions on N, chalcogens and halogens. Every structure, vibration and energy here is from DFT or beyond. ", "energies": "Final energies are single points by PySCF, in the def2-TZVPD basis with density fitting, in SMD's continuum of water at 25 °C, with SMD18's radii for Br and I and at least 2 Å for each metal. Elements past Kr have def2's scalar-relativistic core potentials, and there is no other relativity, no spin–orbit coupling and no counterpoise correction. The second continuum is C-PCM, with 1.2 times the van der Waals radii (1.32 Å for H, and at least 2.4 Å for metals) and no surface tensions. The values in a vacuum are on the same structures. There most ions with two or more negative charges don't bind their last electrons, which only the basis holds in. CCSD(T) is a composite estimate of its basis limit in a vacuum, with ωB97M-V's solvation energy added: Hartree–Fock in quadruple zeta, MP2's correlation extrapolated from triple and quadruple zeta (both by PySCF), and Psi4's DLPNO-CCSD(T) less its local MP2 in triple zeta, with its normal cut-offs, but for a tight one on pairs and looser ones on triples. The bases are jun-cc-pV(n+d)Z for H, B to F and Al to Cl, cc-pwCVnZ for the d block, and aug-cc-pwCVnZ less its highest diffuse shell for the heavier p block, with core potentials from Cu on. The d block's outer cores and the heavier p block's d shells are correlated, and other cores are frozen. On 14 small reactions of ours, the local approximation was 0.014 eV (0.6% of their mean size) from canonical CCSD(T) on average, and at most 0.04 eV (3%), and bound every complex a little too weakly.", "charges_and_bond_orders": "Charges, Wiberg's bond orders (both in intrinsic atomic orbitals) and frontier levels are ωB97M-V's in SMD. Atoms are numbered by their lines in that point's own structure, and angles are in degrees.", "free_energies": "A free energy adds to each method's energy the zero-point and thermal terms of a rigid rotor and harmonic oscillator, with Grimme's free-rotor entropy for soft modes, at 1 mol/L. Each state is the lowest arrangement that was found for it, with no symmetry number or entropy of conformers, so values are for one bond. Changes of conformer and of hydrogen bonds, the moves of protons away from an intermediate's centre or within the reactants' and products' complexes, and a metal's uptake of water are all taken to be fast.", "barriers_and_rates": "The barrier is the largest rise in free energy along the path, from the separate reactants, their complex, or any intermediate that is reached before that rise's top. B3LYP-D4, with estimated thermal terms, judges which minima off the path are so reached. But where such a minimum seemed deep enough to raise the barrier, and its way in lay within about 30 kJ/mol of that top, ωB97M-V at 25 °C settles it for all methods. Every method's barrier is along the path that is lowest by ωB97M-V, which needn't be its own lowest. Rates are Eyring's, with no tunnelling or recrossing. The continuum is that of pure water at 25 °C at every temperature, which is a rough stand-in for a hot or concentrated bath, and its own entropy is counted in the energy. Bringing molecules together costs a gas's entropy here, so a barrier from the separate reactants probably grows too fast with temperature, by roughly 15 kJ/mol in 100 K, and these rates give no reliable activation energy."}, "known_errors": "These calculations missed their check against measurements, in every method. On 31 measured rates of molecules in water, ωB97M-V's barriers are 13 kJ/mol (17%) off on average, which is over a hundredfold in rate. It orders 49 of 53 clearly different pairs of molecules' rates rightly, but its differences are about as far off as the measured ones are large. Against 19 etch rates of Si, Ge and their compounds, each taken as one site's barrier, it's 27 kJ/mol (30%) off, and orders only 16 of 21 clear pairs rightly, so it doesn't predict selectivities. Its 22 activation energies are 30 kJ/mol (51%) too low on average. No molecule tested an oxidation, fluoride's attack on Si, or any bond of Si or Ge but Si–O, and nothing tested HfO₂, ZrO₂, a low-k film or any III–V compound but AlN. For Si–Si and Si–H bonds, ωB97M-V's barriers are 4 kJ/mol (5%) off on average against five etch rates of silicon, in baths with no oxidant. In our own tests, three new searches in place of the one, with an earlier and less thorough way of following them up, moved 102 barriers by 4 kJ/mol (6%) on average, 13 of them by over 10, and by at most 26. Converging and vibrating the structures again in a triple-zeta basis on every atom moved 21 smaller cases' barriers by 1.2 kJ/mol (1.4%) on average, and by at most 4. The forces leave out the grid's response. Adding it, on a finer grid, moved 34 structures' free energies by 0.3 kJ/mol on average (0.4% of a typical barrier), and by at most 3.", "separate_reactants": {"about": "The zero of every level is the cluster alone at 1 mol/L, and the etchant together with its waters at 13.8 mol/L, which is pure water's 55.3 shared among such clusters, each in the continuum.", "cluster": {"centre": "Si2", "centre's_charge": 0.85, "centre's_neighbours": [{"atoms": "Si2–Si3", "group": "Si(F)(F)(F), which leaves", "length_ang": 2.35, "bond_order": 0.88, "charge": 1.65}, {"atoms": "Si2–O1", "group": "OH", "length_ang": 1.651, "bond_order": 0.76, "charge": -0.91, "hydrogen_bonds_accepted": 0, "angle_from_the_leaving_atom": 109}, {"atoms": "Si2–H8", "group": "H", "length_ang": 1.481, "bond_order": 0.91, "charge": -0.15, "angle_from_the_leaving_atom": 107}, {"atoms": "Si2–H9", "group": "H", "length_ang": 1.476, "bond_order": 0.93, "charge": -0.13, "angle_from_the_leaving_atom": 108}], "highest_filled_eV": -10.71, "lowest_empty_eV": 0.582}, "etchant_with_its_waters": {"molecules": "4 H₂O", "highest_filled_eV": -11.552}}, "mechanism": "associative: the centre takes a new group, and the bond breaks afterwards", "lowest_path_found": [{"point": "the reactants' complex", "molecules": "Si₂H₃OF₃ + 4 H₂O", "free_energy_at_25_C_kJ_per_mol": {"ωB97M-V": 12.4, "PBE0-D3(BJ)": 13.8, "r²SCAN-D4": 9.3, "LC-ωPBE-D3(BJ)": 15.4, "CCSD(T)": 18.1, "ωB97M-V in C-PCM": 13.6}, "energy_without_thermal_terms_by_ωB97M-V_kJ_per_mol": -38.8, "centre": "Si2", "centre's_charge": 0.83, "centre's_neighbours": [{"atoms": "Si2–Si3", "group": "Si(F)(F)(F), which leaves", "length_ang": 2.343, "bond_order": 0.88, "charge": 1.61}, {"atoms": "Si2–O1", "group": "OH", "length_ang": 1.653, "bond_order": 0.76, "charge": -0.9, "hydrogen_bonds_accepted": 1, "angle_from_the_leaving_atom": 109}, {"atoms": "Si2–H12", "group": "H", "length_ang": 1.48, "bond_order": 0.91, "charge": -0.15, "angle_from_the_leaving_atom": 109}, {"atoms": "Si2–H13", "group": "H", "length_ang": 1.481, "bond_order": 0.91, "charge": -0.16, "angle_from_the_leaving_atom": 109}]}, {"point": "saddle 1", "what": "Between the two ends of its descents, Si2–O9 forms.", "unstable_mode_per_cm": "28i", "that_mode_mostly_changes": ["Si2–O9"], "free_energy_at_25_C_kJ_per_mol": {"ωB97M-V": 22.3, "PBE0-D3(BJ)": 26.0, "r²SCAN-D4": 24.0, "LC-ωPBE-D3(BJ)": 27.1, "CCSD(T)": 24.5, "ωB97M-V in C-PCM": 23.6}, "energy_without_thermal_terms_by_ωB97M-V_kJ_per_mol": -20.5, "note": "By ωB97M-V, with the thermal terms, it lies under a neighbouring minimum, and so is no barrier from that side.", "centre": "Si2", "centre's_charge": 0.85, "centre's_neighbours": [{"atoms": "Si2–Si3", "group": "Si(F)(F)(F), which leaves", "length_ang": 2.356, "bond_order": 0.87, "charge": 1.63}, {"atoms": "Si2–O1", "group": "OH", "length_ang": 1.64, "bond_order": 0.78, "charge": -0.93, "hydrogen_bonds_accepted": 0, "angle_from_the_leaving_atom": 100}, {"atoms": "Si2–O9", "group": "OH₂", "length_ang": 2.821, "bond_order": 0.07, "charge": -0.81, "hydrogen_bonds_accepted": 0, "angle_from_the_leaving_atom": 175}, {"atoms": "Si2–H12", "group": "H", "length_ang": 1.478, "bond_order": 0.9, "charge": -0.17, "angle_from_the_leaving_atom": 105}, {"atoms": "Si2–H13", "group": "H", "length_ang": 1.478, "bond_order": 0.89, "charge": -0.17, "angle_from_the_leaving_atom": 105}]}, {"point": "intermediate 1", "what": "an adduct", "molecules": "Si₂H₅O₂F₃ + 3 H₂O", "free_energy_at_25_C_kJ_per_mol": {"ωB97M-V": 25.6, "PBE0-D3(BJ)": 30.6, "r²SCAN-D4": 29.5, "LC-ωPBE-D3(BJ)": 32.7, "CCSD(T)": 32.9, "ωB97M-V in C-PCM": 28.8}, "energy_without_thermal_terms_by_ωB97M-V_kJ_per_mol": -26.2, "centre": "Si2", "centre's_charge": 0.91, "centre's_neighbours": [{"atoms": "Si2–Si3", "group": "Si(F)(F)(F), which leaves", "length_ang": 2.413, "bond_order": 0.8, "charge": 1.54}, {"atoms": "Si2–O1", "group": "OH", "length_ang": 1.66, "bond_order": 0.74, "charge": -0.92, "hydrogen_bonds_accepted": 0, "angle_from_the_leaving_atom": 91}, {"atoms": "Si2–O7", "group": "OH₂", "length_ang": 2.098, "bond_order": 0.27, "charge": -0.73, "hydrogen_bonds_accepted": 0, "angle_from_the_leaving_atom": 179}, {"atoms": "Si2–H12", "group": "H", "length_ang": 1.482, "bond_order": 0.86, "charge": -0.2, "angle_from_the_leaving_atom": 96}, {"atoms": "Si2–H13", "group": "H", "length_ang": 1.482, "bond_order": 0.86, "charge": -0.2, "angle_from_the_leaving_atom": 96}]}, {"point": "saddle 2", "what": "Between the two ends of its descents, H20 moves from O10 to O7.", "unstable_mode_per_cm": "438i", "that_mode_mostly_changes": ["O10–H20", "O7–H20"], "free_energy_at_25_C_kJ_per_mol": {"ωB97M-V": 41.6, "PBE0-D3(BJ)": 38.4, "r²SCAN-D4": 36.9, "LC-ωPBE-D3(BJ)": 45.5, "CCSD(T)": 56.2, "ωB97M-V in C-PCM": 48.0}, "energy_without_thermal_terms_by_ωB97M-V_kJ_per_mol": -0.4, "note": "By ωB97M-V, with the thermal terms, it lies under a neighbouring minimum, and so is no barrier from that side.", "centre": "Si2", "centre's_charge": 1.01, "centre's_neighbours": [{"atoms": "Si2–Si3", "group": "Si(F)(F)(F), which leaves", "length_ang": 2.531, "bond_order": 0.71, "charge": 1.42}, {"atoms": "Si2–O1", "group": "OH", "length_ang": 1.695, "bond_order": 0.67, "charge": -0.88, "hydrogen_bonds_accepted": 1, "angle_from_the_leaving_atom": 94}, {"atoms": "Si2–O10", "group": "OH", "length_ang": 1.825, "bond_order": 0.44, "charge": -0.81, "hydrogen_bonds_accepted": 1, "angle_from_the_leaving_atom": 175}, {"atoms": "Si2–H12", "group": "H", "length_ang": 1.486, "bond_order": 0.84, "charge": -0.21, "angle_from_the_leaving_atom": 86}, {"atoms": "Si2–H13", "group": "H", "length_ang": 1.485, "bond_order": 0.85, "charge": -0.2, "angle_from_the_leaving_atom": 88}], "other_changing_bonds": [{"atoms": "O7–H20", "length_ang": 1.156, "bond_order": 0.47}, {"atoms": "O10–H20", "length_ang": 1.271, "bond_order": 0.37}]}, {"point": "intermediate 2", "what": "an adduct", "molecules": "Si₂H₄O₂F₃⁻ + H₃O⁺ + 2 H₂O", "free_energy_at_25_C_kJ_per_mol": {"ωB97M-V": 49.2, "PBE0-D3(BJ)": 47.8, "r²SCAN-D4": 47.1, "LC-ωPBE-D3(BJ)": 55.9, "CCSD(T)": 65.0, "ωB97M-V in C-PCM": 57.5}, "energy_without_thermal_terms_by_ωB97M-V_kJ_per_mol": -0.4, "centre": "Si2", "centre's_charge": 1.04, "centre's_neighbours": [{"atoms": "Si2–Si3", "group": "Si(F)(F)(F), which leaves", "length_ang": 2.587, "bond_order": 0.66, "charge": 1.37}, {"atoms": "Si2–O1", "group": "OH", "length_ang": 1.783, "bond_order": 0.49, "charge": -0.86, "hydrogen_bonds_accepted": 1, "angle_from_the_leaving_atom": 175}, {"atoms": "Si2–O10", "group": "OH", "length_ang": 1.697, "bond_order": 0.67, "charge": -0.88, "hydrogen_bonds_accepted": 1, "angle_from_the_leaving_atom": 93}, {"atoms": "Si2–H12", "group": "H", "length_ang": 1.486, "bond_order": 0.84, "charge": -0.21, "angle_from_the_leaving_atom": 84}, {"atoms": "Si2–H13", "group": "H", "length_ang": 1.485, "bond_order": 0.84, "charge": -0.2, "angle_from_the_leaving_atom": 85}]}, {"point": "saddle 3", "what": "Between the two ends of its descents, Si2–Si3 breaks.", "unstable_mode_per_cm": "68i", "that_mode_mostly_changes": ["Si2–Si3"], "free_energy_at_25_C_kJ_per_mol": {"ωB97M-V": 49.1, "PBE0-D3(BJ)": 52.8, "r²SCAN-D4": 55.0, "LC-ωPBE-D3(BJ)": 61.7, "CCSD(T)": 68.4, "ωB97M-V in C-PCM": 57.6}, "energy_without_thermal_terms_by_ωB97M-V_kJ_per_mol": 2.5, "note": "By ωB97M-V, with the thermal terms, it lies under a neighbouring minimum, and so is no barrier from that side.", "centre": "Si2", "centre's_charge": 1.16, "centre's_neighbours": [{"atoms": "Si2–Si3", "group": "Si(F)(F)(F), which leaves", "length_ang": 2.842, "bond_order": 0.48, "charge": 1.22}, {"atoms": "Si2–O1", "group": "OH", "length_ang": 1.682, "bond_order": 0.68, "charge": -0.88, "hydrogen_bonds_accepted": 1, "angle_from_the_leaving_atom": 89}, {"atoms": "Si2–O9", "group": "OH", "length_ang": 1.733, "bond_order": 0.57, "charge": -0.87, "hydrogen_bonds_accepted": 1, "angle_from_the_leaving_atom": 174}, {"atoms": "Si2–H12", "group": "H", "length_ang": 1.476, "bond_order": 0.86, "charge": -0.19, "angle_from_the_leaving_atom": 79}, {"atoms": "Si2–H13", "group": "H", "length_ang": 1.474, "bond_order": 0.85, "charge": -0.2, "angle_from_the_leaving_atom": 80}]}, {"point": "intermediate 3", "what": "an intermediate with the bond broken and a new group on the centre", "molecules": "SiF₃⁻ + SiH₄O₂ + H₃O⁺ + 2 H₂O", "free_energy_at_25_C_kJ_per_mol": {"ωB97M-V": 24.8, "PBE0-D3(BJ)": 39.7, "r²SCAN-D4": 38.5, "LC-ωPBE-D3(BJ)": 53.2, "CCSD(T)": 52.1, "ωB97M-V in C-PCM": 35.3}, "energy_without_thermal_terms_by_ωB97M-V_kJ_per_mol": -31.8, "centre": "Si2", "centre's_charge": 1.38, "centre's_neighbours": [{"atoms": "Si2–Si3", "group": "Si(F)(F)(F), which leaves", "length_ang": 4.481, "bond_order": 0, "charge": 0.98}, {"atoms": "Si2–O1", "group": "OH", "length_ang": 1.655, "bond_order": 0.74, "charge": -0.89, "hydrogen_bonds_accepted": 1, "angle_from_the_leaving_atom": 63}, {"atoms": "Si2–O10", "group": "OH", "length_ang": 1.655, "bond_order": 0.74, "charge": -0.89, "hydrogen_bonds_accepted": 1, "angle_from_the_leaving_atom": 63}, {"atoms": "Si2–H12", "group": "H", "length_ang": 1.479, "bond_order": 0.88, "charge": -0.2, "angle_from_the_leaving_atom": 90}, {"atoms": "Si2–H13", "group": "H", "length_ang": 1.472, "bond_order": 0.91, "charge": -0.18, "angle_from_the_leaving_atom": 157}]}, {"point": "saddle 4", "what": "Between the two ends of its descents, H18 moves from O8 to O9 and H19 moves from O9 to Si3.", "unstable_mode_per_cm": "1056i", "that_mode_mostly_changes": ["O9–H19", "Si3–H19", "O8–H18", "O9–H18"], "free_energy_at_25_C_kJ_per_mol": {"ωB97M-V": 23.5, "PBE0-D3(BJ)": 22.9, "r²SCAN-D4": 15.3, "LC-ωPBE-D3(BJ)": 34.9, "CCSD(T)": 44.2, "ωB97M-V in C-PCM": 29.8}, "energy_without_thermal_terms_by_ωB97M-V_kJ_per_mol": -6.7, "note": "By ωB97M-V, with the thermal terms, it lies under a neighbouring minimum, and so is no barrier from that side.", "centre": "Si2", "centre's_charge": 1.37, "centre's_neighbours": [{"atoms": "Si2–Si3", "group": "Si(F)(F)(F), which leaves", "length_ang": 4.02, "bond_order": 0, "charge": 1.28}, {"atoms": "Si2–O1", "group": "OH", "length_ang": 1.638, "bond_order": 0.79, "charge": -0.93, "hydrogen_bonds_accepted": 0, "angle_from_the_leaving_atom": 99}, {"atoms": "Si2–O9", "group": "OH₂", "length_ang": 1.674, "bond_order": 0.69, "charge": -0.85, "hydrogen_bonds_accepted": 0, "angle_from_the_leaving_atom": 44}, {"atoms": "Si2–H12", "group": "H", "length_ang": 1.474, "bond_order": 0.9, "charge": -0.18, "angle_from_the_leaving_atom": 149}, {"atoms": "Si2–H13", "group": "H", "length_ang": 1.48, "bond_order": 0.88, "charge": -0.2, "angle_from_the_leaving_atom": 72}], "other_changing_bonds": [{"atoms": "Si3–H19", "length_ang": 1.889, "bond_order": 0.46}, {"atoms": "O8–H18", "length_ang": 1.224, "bond_order": 0.4}, {"atoms": "O9–H18", "length_ang": 1.192, "bond_order": 0.43}, {"atoms": "O9–H19", "length_ang": 1.157, "bond_order": 0.42}]}, {"point": "the products' complex", "molecules": "SiHF₃ + SiH₄O₂ + 3 H₂O", "free_energy_at_25_C_kJ_per_mol": {"ωB97M-V": -99.2, "PBE0-D3(BJ)": -77.6, "r²SCAN-D4": -96.1, "LC-ωPBE-D3(BJ)": -83.3, "CCSD(T)": -93.5, "ωB97M-V in C-PCM": -98.9}, "energy_without_thermal_terms_by_ωB97M-V_kJ_per_mol": -146.6, "centre": "Si2", "centre's_charge": 1.36, "centre's_neighbours": [{"atoms": "Si2–Si3", "group": "SiH(F)(F)(F), which leaves", "length_ang": 3.666, "bond_order": 0, "charge": 1.83}, {"atoms": "Si2–O1", "group": "OH", "length_ang": 1.649, "bond_order": 0.76, "charge": -0.91, "hydrogen_bonds_accepted": 1}, {"atoms": "Si2–O9", "group": "OH", "length_ang": 1.658, "bond_order": 0.73, "charge": -0.89, "hydrogen_bonds_accepted": 0}, {"atoms": "Si2–H12", "group": "H", "length_ang": 1.475, "bond_order": 0.89, "charge": -0.19}, {"atoms": "Si2–H13", "group": "H", "length_ang": 1.477, "bond_order": 0.89, "charge": -0.19}]}], "barrier": {"at_25_C_kJ_per_mol": {"ωB97M-V": 49.2, "PBE0-D3(BJ)": 52.8, "r²SCAN-D4": 55.0, "LC-ωPBE-D3(BJ)": 61.7, "CCSD(T)": 68.4, "ωB97M-V in C-PCM": 57.6}, "range_over_the_methods_kJ_per_mol": 19.2, "that_range_as_percent_of_ωB97M-V's_barrier": 39, "by_ωB97M-V_it_runs": "from the separate reactants to intermediate 2", "its_parts_by_ωB97M-V_kJ_per_mol": {"energy_in_a_vacuum": 47.0, "the_continuum": -47.4, "zero_point_energy": 6.5, "thermal_enthalpy": -0.3, "minus_T_times_entropy": 43.4}, "the_same_rise_by_the_structures'_B3LYP-D4_kJ_per_mol": 50.2}, "rates": [{"celsius": 25, "barrier_by_ωB97M-V_kJ_per_mol": 49.2, "log10_of_the_rate_per_second_in_pure_water": {"ωB97M-V": 4.2, "PBE0-D3(BJ)": 3.5, "r²SCAN-D4": 3.2, "LC-ωPBE-D3(BJ)": 2.0, "CCSD(T)": 0.8, "ωB97M-V in C-PCM": 2.7}}, {"celsius": 80, "barrier_by_ωB97M-V_kJ_per_mol": 58.1, "log10_of_the_rate_per_second_in_pure_water": {"ωB97M-V": 4.3, "PBE0-D3(BJ)": 3.7, "r²SCAN-D4": 3.4, "LC-ωPBE-D3(BJ)": 2.4, "CCSD(T)": 1.4, "ωB97M-V in C-PCM": 3.0}}, {"celsius": 160, "barrier_by_ωB97M-V_kJ_per_mol": 71.1, "log10_of_the_rate_per_second_in_pure_water": {"ωB97M-V": 4.4, "PBE0-D3(BJ)": 3.9, "r²SCAN-D4": 3.7, "LC-ωPBE-D3(BJ)": 2.9, "CCSD(T)": 2.0, "ωB97M-V in C-PCM": 3.4}}], "another_path": {"mechanism": "associative: the centre takes a new group, and the bond breaks afterwards", "points": ["the reactants' complex", "saddle 1", "intermediate 1", {"point": "saddle 5", "what": "Between the two ends of its descents, Si2–Si3 breaks, H20 moves from O10 to O8 and H21 moves from O9 to O10.", "unstable_mode_per_cm": "71i", "that_mode_mostly_changes": ["Si2–Si3"], "free_energy_at_25_C_kJ_per_mol": {"ωB97M-V": 53.9, "PBE0-D3(BJ)": 56.8, "r²SCAN-D4": 58.9, "LC-ωPBE-D3(BJ)": 66.1, "CCSD(T)": 75.5, "ωB97M-V in C-PCM": 61.8}, "energy_without_thermal_terms_by_ωB97M-V_kJ_per_mol": 7.9, "centre": "Si2", "centre's_charge": 1.19, "centre's_neighbours": [{"atoms": "Si2–Si3", "group": "Si(F)(F)(F), which leaves", "length_ang": 2.899, "bond_order": 0.44, "charge": 1.19}, {"atoms": "Si2–O1", "group": "OH", "length_ang": 1.675, "bond_order": 0.69, "charge": -0.88, "hydrogen_bonds_accepted": 1, "angle_from_the_leaving_atom": 89}, {"atoms": "Si2–O9", "group": "OH", "length_ang": 1.723, "bond_order": 0.58, "charge": -0.86, "hydrogen_bonds_accepted": 1, "angle_from_the_leaving_atom": 174}, {"atoms": "Si2–H12", "group": "H", "length_ang": 1.475, "bond_order": 0.86, "charge": -0.2, "angle_from_the_leaving_atom": 78}, {"atoms": "Si2–H13", "group": "H", "length_ang": 1.473, "bond_order": 0.86, "charge": -0.19, "angle_from_the_leaving_atom": 78}], "other_changing_bonds": [{"atoms": "O8–H20", "length_ang": 1.406, "bond_order": 0.26}, {"atoms": "O9–H21", "length_ang": 1.469, "bond_order": 0.21}, {"atoms": "O10–H20", "length_ang": 1.074, "bond_order": 0.57}, {"atoms": "O10–H21", "length_ang": 1.045, "bond_order": 0.61}]}, "intermediate 3", "saddle 4", "the products' complex"], "barrier_at_25_C_kJ_per_mol": {"ωB97M-V": 53.9, "PBE0-D3(BJ)": 56.8, "r²SCAN-D4": 58.9, "LC-ωPBE-D3(BJ)": 66.1, "CCSD(T)": 75.5, "ωB97M-V in C-PCM": 61.8}}, "net_reaction": {"about": "That bond's reaction with the neutral reagent, between separate molecules in the continuum with no explicit water, each at 1 mol/L but for water, which is pure. Against eight measured equilibria, ωB97M-V's net reactions are 28 kJ/mol (109%) too favourable for the four in which HF replaces a borate's OH, and 6 (47%) off on average for the rest.", "smiles": "O + O[SiH2][Si](F)(F)F >> F[SiH](F)F + O[SiH2]O", "free_energy_at_25_C_kJ_per_mol": {"ωB97M-V": -129.0, "PBE0-D3(BJ)": -110.0, "r²SCAN-D4": -123.7, "LC-ωPBE-D3(BJ)": -115.0, "CCSD(T)": -128.0, "ωB97M-V in C-PCM": -132.9}, "energy_without_thermal_terms_by_ωB97M-V_kJ_per_mol": -113.6}, "other_saddles_or_held_points": {"about": "These are the structures' own B3LYP-D4 energies, with no thermal terms, above the reactants' complex. None is on the paths above.", "list": [{"between": ["the reactants' complex", "intermediate 3"], "is_a_saddle": true, "energy_kJ_per_mol": 58.6, "changing_bonds_ang": ["Si–Si 2.83", "O–H 1.39", "O–H 1.08"]}]}, "starts_in_the_search": 9033, "doubts": ["Some of these results are doubtful; see the notes after them."], "series": ["SiH₂(OH) bound to a substituted Si, in which what changes is the group that leaves", "SiH₂(OH)–SiF₃ with each etchant"], "structures_ang": {"the separate cluster": ["O 0.726 1.926 -0.126", "Si 1.017 0.336 0.210", "Si -0.917 -0.915 -0.255", "F -1.420 -0.778 -1.772", "F -0.752 -2.492 -0.010", "F -2.179 -0.480 0.635", "H 0.068 2.417 0.393", "H 1.367 0.093 1.629", "H 2.088 -0.108 -0.704"], "the reactants' complex": ["O -0.642 0.821 -1.322", "Si -1.607 1.434 -0.127", "Si -1.317 0.174 1.827", "F -1.179 0.937 3.236", "F -2.687 -0.666 2.079", "F -0.244 -1.023 1.785", "O -0.783 -1.970 -1.748", "O 1.843 -2.196 -0.966", "O 1.959 0.492 -0.811", "O 0.951 1.384 1.571", "H 0.347 0.784 -1.189", "H -2.999 1.272 -0.603", "H -1.333 2.858 0.173", "H -0.832 -0.993 -1.660", "H -1.427 -2.308 -1.107", "H 1.903 -2.619 -0.096", "H 2.034 -0.500 -0.863", "H 2.663 0.858 -1.368", "H 1.473 1.136 0.773", "H 0.992 2.351 1.620", "H 0.884 -2.229 -1.206"], "saddle 1": ["O -0.576 0.466 1.154", "Si -0.765 -1.161 1.083", "Si -1.160 -1.636 3.357", "F -1.362 -3.199 3.693", "F 0.025 -1.170 4.344", "F -2.472 -0.932 3.974", "O -1.443 1.747 -2.127", "O 0.830 1.978 -0.571", "O -0.355 -0.843 -1.690", "O 2.379 0.019 -1.694", "H -0.060 0.984 0.481", "H 0.443 -1.940 0.737", "H -1.977 -1.643 0.387", "H -1.337 2.100 -3.023", "H -0.642 2.040 -1.638", "H 1.309 2.718 -0.171", "H 1.510 1.386 -0.973", "H 0.596 -0.623 -1.756", "H -0.808 -0.008 -1.932", "H 2.864 0.163 -2.522", "H 3.000 -0.447 -1.112"], "intermediate 1": ["O -1.023 0.223 0.632", "Si 0.273 1.238 0.849", "Si -1.057 2.697 2.235", "F -2.363 3.375 1.537", "F -0.293 3.999 2.847", "F -1.708 2.034 3.573", "O 1.462 -0.009 -0.348", "O -0.930 -2.028 -0.982", "O 1.356 -2.597 0.448", "O 0.404 -0.486 -2.848", "H -0.952 -0.581 0.064", "H 0.618 2.253 -0.174", "H 1.304 0.935 1.869", "H -0.092 0.238 -3.263", "H 1.147 -0.111 -1.281", "H 0.470 -2.629 0.023", "H -1.757 -2.465 -1.233", "H 1.537 -0.940 0.000", "H 1.187 -2.698 1.397", "H 0.986 -0.830 -3.545", "H -0.568 -1.619 -1.799"], "saddle 2": ["O 1.049 1.375 0.244", "Si 1.162 -0.015 -0.720", "Si 0.827 1.246 -2.888", "F -0.641 1.901 -3.230", "F 1.002 0.234 -4.169", "F 1.809 2.479 -3.351", "O -0.614 -1.188 2.222", "O -0.757 1.438 2.346", "O -2.470 -2.050 0.541", "O 1.328 -1.050 0.774", "H 1.039 2.230 -0.210", "H -0.059 -0.781 -1.084", "H 2.484 -0.447 -1.240", "H -1.352 -1.542 1.640", "H -0.811 -0.212 2.372", "H -0.128 1.518 1.589", "H -1.586 1.832 2.033", "H -2.658 -3.001 0.596", "H -2.068 -1.927 -0.335", "H 0.327 -1.155 1.552", "H 2.117 -0.886 1.317"], "intermediate 2": ["O -1.314 0.586 1.144", "Si -1.181 -0.646 -0.137", "Si -0.887 -2.584 -1.826", "F -2.024 -2.926 -2.972", "F -0.883 -4.016 -1.009", "F 0.479 -2.777 -2.730", "O 1.028 2.443 -0.880", "O 2.462 -0.080 2.125", "O 0.780 1.847 1.620", "O -0.913 0.536 -1.324", "H -2.054 1.209 1.053", "H -0.034 -1.280 0.564", "H -2.552 -1.184 0.058", "H -0.139 1.326 1.481", "H 0.713 3.328 -1.122", "H 2.554 -0.281 3.070", "H 2.052 -0.873 1.741", "H 1.468 1.135 1.847", "H 0.991 2.183 0.681", "H -0.854 0.233 -2.241", "H 0.304 1.821 -1.141"], "saddle 3": ["O 0.547 1.586 0.119", "Si 1.287 0.241 -0.567", "Si 3.359 0.428 1.369", "F 4.420 1.699 1.561", "F 3.195 0.020 2.977", "F 4.474 -0.739 0.956", "O -2.755 -2.687 -0.009", "O -2.348 -0.349 -1.049", "O 0.075 -0.047 -1.773", "O -2.132 1.460 0.746", "H 1.041 2.016 0.832", "H 2.454 0.475 -1.442", "H 1.137 -1.059 0.113", "H -2.766 -3.384 -0.686", "H -2.044 -2.945 0.601", "H -2.393 0.361 -0.307", "H -2.490 -1.270 -0.635", "H 0.064 0.567 -2.524", "H -1.372 -0.289 -1.386", "H -2.581 2.295 0.536", "H -1.172 1.621 0.569"], "intermediate 3": ["O -0.159 -1.102 -1.554", "Si 1.433 -1.287 -1.141", "Si -0.048 2.914 -1.625", "F -0.468 1.456 -2.409", "F 1.400 2.289 -0.968", "F -0.976 2.575 -0.222", "O -1.494 0.683 1.564", "O 0.771 0.022 2.482", "O -2.240 -1.313 0.200", "O 1.906 -0.191 0.006", "H -0.399 -0.242 -1.963", "H 2.272 -1.121 -2.349", "H 1.554 -2.618 -0.524", "H 1.860 0.754 -0.258", "H -1.836 -0.145 1.032", "H -1.504 -1.372 -0.458", "H -0.579 0.413 1.984", "H -2.207 -2.141 0.706", "H 0.751 -0.828 2.950", "H 1.270 -0.145 1.644", "H -1.309 1.398 0.901"], "saddle 4": ["O 0.114 -1.125 -2.235", "Si 0.530 0.452 -2.384", "Si 1.509 1.202 1.443", "F 2.114 -0.341 1.630", "F 0.706 1.332 2.878", "F 2.869 2.055 1.813", "O -1.818 -1.042 1.339", "O -2.323 0.939 -0.276", "O -0.105 1.359 -1.129", "O 0.462 -2.185 0.250", "H 0.285 -1.574 -1.368", "H -0.041 0.925 -3.657", "H 1.994 0.656 -2.306", "H -1.011 -1.490 0.988", "H -1.576 -0.741 2.228", "H -2.653 1.705 0.222", "H -2.170 0.191 0.396", "H -1.218 1.191 -0.737", "H 0.533 1.397 -0.163", "H 0.596 -3.141 0.340", "H 1.201 -1.766 0.729"], "the products' complex": ["O 1.176 -0.177 1.280", "Si 1.369 1.155 0.329", "Si -0.476 -0.400 -2.431", "F 1.079 -0.703 -2.205", "F -0.843 -1.506 -3.548", "F -1.334 -0.912 -1.187", "O 1.419 -2.609 0.174", "O -1.472 -0.255 2.247", "O 0.114 1.325 -0.740", "O -2.188 1.745 0.508", "H 1.296 -1.082 0.876", "H 2.599 1.066 -0.482", "H 1.382 2.304 1.258", "H 1.743 -2.523 -0.738", "H 2.067 -3.182 0.613", "H -1.497 -0.065 3.197", "H -0.517 -0.290 2.017", "H -0.767 1.574 -0.326", "H -0.847 0.868 -3.029", "H -2.046 1.072 1.221", "H -2.257 2.596 0.967"], "saddle 5": ["O -0.760 0.859 -0.969", "Si -1.378 -0.289 0.082", "Si -2.954 1.787 1.351", "F -3.745 0.973 2.576", "F -4.292 2.533 0.686", "F -2.410 3.076 2.262", "O 1.870 1.063 -1.744", "O 3.346 -0.557 -0.237", "O -0.453 -1.620 -0.503", "O 1.772 -2.360 0.404", "H -1.142 1.746 -0.890", "H -2.754 -0.750 -0.183", "H -0.876 -0.340 1.466", "H 1.912 0.820 -2.681", "H 1.706 -2.439 1.372", "H 3.657 -0.041 0.524", "H 2.814 0.078 -0.802", "H 0.919 0.969 -1.494", "H -0.540 -1.863 -1.439", "H 2.472 -1.578 0.174", "H 0.836 -2.065 0.043"]}, "notes_on_the_results": {"doubts": ["For saddle 1: the surface is so flat that the vibrations don't confirm it as a saddle."]}, "run_times": ["search by a learned potential (OrbMol-v2) plus a model of solvation, 2 runs (12 to 21 atoms): 287 to 959 s each on 16 vCPUs (AMD EPYC).", "convergence of saddles, with the descents to their ends, by B3LYP-D4 in C-PCM water, in PySCF, 6 runs (21 atoms): 532 to 959 s each on 8 vCPUs (AMD EPYC).", "relaxation of the lowest candidates by B3LYP-D4 in C-PCM water, in PySCF, 5 runs (21 atoms): 209 to 620 s each on 8 vCPUs (AMD EPYC, Intel Xeon).", "vibrations by B3LYP-D4 in C-PCM water, in PySCF, 10 runs (21 atoms): 292 to 566 s each on 16 vCPUs (AMD EPYC, Intel Xeon).", "def2-TZVPD single points in PySCF, in four functionals in SMD water, and in ωB97M-V also in C-PCM and a vacuum, 16 runs (3 to 21 atoms): 18 to 597 s each on 4 vCPUs (AMD EPYC, Intel Xeon).", "search by a learned potential (OrbMol-v2) plus a model of solvation, 4 runs (3 to 9 atoms): 10 to 172 s each on 4 vCPUs (AMD EPYC).", "relaxation of the lowest candidates by B3LYP-D4 in C-PCM water, in PySCF, 5 runs (3 to 12 atoms): 16 to 133 s each on 4 vCPUs (AMD EPYC).", "vibrations by B3LYP-D4 in C-PCM water, in PySCF, 5 runs (3 to 12 atoms): 7 to 235 s each on 4 vCPUs (AMD EPYC, Intel Xeon)."]}